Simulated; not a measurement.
{"formula": "TlAgUSe3", "space_group": "Cmcm", "property": "magnetic ground state among collinear orders", "method": {"name": "r²SCAN+rVV10", "program": "dft", "known_error": "On compounds of Ce, Yb and the actinides in our tests, it told rightly whether a magnet has a net moment or is an antiferromagnet in 29 of 41, and gave moments to 30 of 43 that have no magnetic order. Its competing phases and elements may have used any of our builds. Put on one zero, their energies agreed within 0.13 meV per atom in nine of ten, but about one magnetic run in fifty ended in another state."}, "notes": ["The moments are spins alone, and a site's is that within a sphere whose radius is about 0.4 of its atom's shortest bond.", "A label such as Se1 counts that element's sites, in the structure's order.", "A partly filled 5f shell has several states in r²SCAN, and a calculation can end in one that is up to 0.1 eV per atom above the lowest, with another gap and another ranking of the magnetic orders.", "The moments on uranium are the spins alone, without the orbital moment, which opposes the spin and is usually as large or larger. The real moments on uranium, and their order, may be quite different, or they may vanish.", "r²SCAN puts the filled 5f levels of uranium too high and the empty ones too low, so the real gap may be much wider than r²SCAN's. The ground state leaves out spin–orbit coupling, which may narrow or close its gap."], "values": {"magnetic_order": "antiferromagnetic", "kind_of_order_is_decided_in_this_method": false, "net_moment_μB_per_formula_unit": 0.0, "site_moments_μB": {"U": [2.01, -2.01], "Se1": [0.05, -0.05, 0.0], "Se2": [0.05, -0.05]}, "list_of_orders": null}, "structure": {"cell": {"a": 4.235, "b": 13.965, "c": 10.858}, "sites": [["Tl", "4c", 0, 0.2534, 0.25], ["Ag", "4c", 0, 0.5497, 0.25], ["U", "4a", 0, 0, 0], ["Se", "4c", 0, 0.9318, 0.25], ["Se", "8f", 0, 0.3656, 0.5381]], "relaxed_in": "r²SCAN+rVV10", "starting_structure": "a calculated one from the Open Quantum Materials Database"}, "ground_state": {"method": "r²SCAN+rVV10", "program": "dft", "energy_above_hull_meV_per_atom": 0}, "notes_on_the_results": {"notes": ["The magnetic order is undecided, since the lowest states are too close to rank with confidence. One of them has a net moment of 2.0 μB per formula unit, and the values are for another. Spins are parallel out to 4.23 Å, and opposed in half of the U–U pairs at 5.43 Å and in half at 6.89 Å. The spins form (001) layers 5.4 Å apart, two up and two down. The pairs that Se bridges at over 140° are U–Se–U at 5.43 Å (141°), half opposed.", "This is the lowest state found from ten collinear starts. With the two compared states relaxed and with the full k-points, this state lies 0.4 meV per U below parallel spins.", "A further run with spin–orbit coupling isn't counted, since we couldn't show that it has the same state of the electrons.", "The electrons can settle in several states here, whose bands differ. The runs for the bands were checked against the state that gives the energy, by their energy and their gap on its k-mesh.", "A further start on the same structure and k-points, with the DFT code's light search for a lower state, ended 1.7 meV per atom higher. That search tries few states, and is no full test of this one's stability, so there may be a lower one, with other bands."]}}